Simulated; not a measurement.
{"step": "Ge• + HCl → Ge–Cl + H", "site": "a dangling bond on Ge, backed by three O", "place": "5.1 Å into the amorphous GeO₂ from interface 1, Ge(001) under nitrided GeO₂", "stack": "nitrided GeO₂ on Ge(001)", "series": ["a molecule that passivates one dangling bond and frees an H atom (at H110, a dangling bond on Ge, backed by three O) in a stack of nitrided GeO₂ on Ge(001), by the molecule"], "model": "The clean cell has 193 atoms and is 11.4 × 11.4 Å in the plane. It repeats 17 Å of Ge and 11 Å of amorphous GeO₂, with no vacuum. In the plane the Ge has r²SCAN's lattice constant (a = 5.677 Å). The film is one small, fully bonded network of about 3.6 g/cm³, which stands in for the glass. It has five N atoms near interface 1 and three near interface 2, but its band edges and permittivity are taken as the pure oxide's. The channel's atoms with one, two and three bonds to O or N number 1, 7 and 0 at interface 1, and 4, 3 and 1 at interface 2. The cell is one of 48 networks that were annealed by switching bonds under a model of springs, with four H atoms on chosen sorts of site. The learned potential PET-MAD relaxed the lowest, and r²SCAN chose among eight for a low energy, a clean gap, a small field in the channel and a usual density. The cell was aged until 47 anneals and pushes with PET-MAD proposed nothing that r²SCAN put 0.01 eV lower. r²SCAN then relaxed its atoms and its period. A real interface has many local structures, and this is only one.", "method": "Plane-wave PAW DFT in our DFT code, with waves that fade out about a cutoff of 510 eV and end at 561, the one k-point (¼, ¼, ¼) and 0.01 eV of Gaussian smearing. A model of springs sketched routes for this step, with its possible partners and the sides from which they meet. A learned potential followed those, and proposed 3 routes. The meta-GGA r²SCAN took a single point at each one's top, and relaxed the ends of each, with all atoms free in a fixed lattice. It ran a climbing-image nudged elastic band of five inner images on 1 of them. The screened hybrid HSE06 then relaxed that route's ends and band again. The values in the double range-separated hybrid HISS and the long-range corrected hybrid LC-ωPBE are single points on HSE06's structures. The values in r²SCAN+rVV10 and the GGA RPBE are single points on r²SCAN's structures. The periodic images of each stage's fitted dipole are removed by this study's own model of layered dielectrics. Every functional's start, top and end were solved with a search for lower electronic states. This is one step at one site of one model, and another mechanism can be lower. The energies have no vibrations, tunnelling or temperature.", "known_errors": "Against 10 measured activation energies of H₂'s reaction with dangling bonds and of the H's loss, with zero-point terms, HSE06 was 0.35 eV off on average (16% of their size). That missed our marks, but beat predicting no change between like cases. The others' mean misses were: HISS 0.36 eV (17%), r²SCAN 0.39 eV (18%). At the Si and Ge of a channel, its barriers counted from H₂ in the gas were on average 0.33 eV too low (21%), and its energies to free an H atom 0.48 eV too high (18%). Some of the measured barriers count from H₂ dissolved in the oxide, which could move that first error by 0.1 eV (6%) either way. Those are all in Si, SiGe, SiC or SiO₂, and no other material's, passivant's or step's energy was checked. In 162 cases drawn at random, a wider search from another seed found a top over 0.1 eV lower in r²SCAN for 11, by up to 1.05 eV (65% of its barrier). In 124 cases, VASP's r²SCAN barrier on the same structures differed by 0.01 eV on average (0.9%). A site alone was relaxed once from the clean stack's structure, with no search for lower forms. ", "notes": ["In HSE06 and r²SCAN the H that is given off ends bonded to Ge123, and not as a free atom."], "conventions": "The reaction energy is the end's less the start's. Each is this route's own local minimum, with the reactants or the products side by side, and their lowest form can lie well under it. Atoms keep their numbers in the clean stack, but for added ones and the site's own H, which follow those, and z runs across the layers. Each near atom is given in one periodic image, so a bond may cross the cell's edge. An IAO charge is an atom's charge in our DFT code's intrinsic atomic orbitals.", "bonds_in_HSE06": {"broken": ["Ge4–Ge123", "Cl194–H195"], "formed": ["Ge109–Cl194", "Ge123–H195"]}, "barrier_eV": {"HSE06": 0.91, "HISS": 0.93, "LC-ωPBE": 1.01, "r²SCAN": 0.87, "r²SCAN+rVV10": 0.86, "RPBE": 0.99}, "reverse_barrier_eV": {"HSE06": 1.19, "HISS": 1.31, "LC-ωPBE": 1.43, "r²SCAN": 1.1, "r²SCAN+rVV10": 1.08, "RPBE": 1.1}, "reaction_energy_eV": {"HSE06": -0.28, "HISS": -0.38, "LC-ωPBE": -0.42, "r²SCAN": -0.24, "r²SCAN+rVV10": -0.22, "RPBE": -0.11}, "eV over the neutral dangling bond alone and HCl in the gas": {"start": {"HSE06": 0.53, "HISS": 0.45, "LC-ωPBE": 0.47, "r²SCAN": 0.24, "r²SCAN+rVV10": -0.07, "RPBE": 1.1}, "top": {"HSE06": 1.44, "HISS": 1.37, "LC-ωPBE": 1.49, "r²SCAN": 1.1, "r²SCAN+rVV10": 0.79, "RPBE": 2.09}, "end": {"HSE06": 0.25, "HISS": 0.06, "LC-ωPBE": 0.05, "r²SCAN": 0.0, "r²SCAN+rVV10": -0.29, "RPBE": 0.99}}, "eV over the neutral passivated site alone and a free H atom": {"start": {"HSE06": -0.35, "HISS": -0.21, "LC-ωPBE": -0.19, "r²SCAN": -0.56, "r²SCAN+rVV10": -0.62, "RPBE": -0.52}, "top": {"HSE06": 0.56, "HISS": 0.71, "LC-ωPBE": 0.82, "r²SCAN": 0.31, "r²SCAN+rVV10": 0.24, "RPBE": 0.47}, "end": {"HSE06": -0.63, "HISS": -0.6, "LC-ωPBE": -0.62, "r²SCAN": -0.79, "r²SCAN+rVV10": -0.85, "RPBE": -0.64}}, "reaction_energy_between_the_separated_parts_eV": {"HSE06": 0.88, "HISS": 0.66, "LC-ωPBE": 0.67, "r²SCAN": 0.79, "r²SCAN+rVV10": 0.55, "RPBE": 1.62}, "agreement_of_the_functionals": {"spread_of_the_barrier": "0.15 eV, or 16% of HSE06's barrier", "all_give_the_reaction_energy_one_sign": true}, "paths": {"HSE06": {"distance_along_it_angstrom": [0.0, 1.2, 2.09, 3.08, 4.46, 5.89, 7.23], "uncorrected_energy_eV": [0.0, 0.19, 0.18, 0.91, 0.5, -0.13, -0.28], "lengths_angstrom": {"Ge4–Ge123": [2.42, 2.42, 2.42, 2.43, 2.45, 2.99, 3.01], "Ge109–Cl194": [2.95, 2.85, 2.8, 2.23, 2.12, 2.12, 2.12], "Ge123–H195": [3.78, 3.64, 3.51, 2.95, 2.07, 1.52, 1.52], "Cl194–H195": [1.31, 1.29, 1.31, 1.63, 2.87, 3.63, 3.92]}}, "r²SCAN": {"distance_along_it_angstrom": [0.0, 1.21, 2.18, 3.18, 4.46, 5.84, 7.16], "uncorrected_energy_eV": [0.0, 0.19, 0.19, 0.87, 0.45, -0.09, -0.24], "lengths_angstrom": {"Ge4–Ge123": [2.42, 2.43, 2.43, 2.43, 2.46, 2.97, 3.02], "Ge109–Cl194": [2.94, 2.85, 2.79, 2.25, 2.13, 2.13, 2.13], "Ge123–H195": [3.78, 3.71, 3.48, 2.91, 2.02, 1.53, 1.52], "Cl194–H195": [1.31, 1.3, 1.32, 1.63, 2.83, 3.52, 3.84]}}}, "hydrogen's_vibrations_in_r²SCAN": {"moving_atoms_with_all_others_held": ["H195"], "harmonic_modes_per_cm": {"start": [445, 569, 2494], "top": ["524i", 415, 545], "end": [635, 752, 2110]}, "zero_point_energy_to_add_eV": {"barrier": {"H": -0.158, "D": -0.112}, "reverse_barrier": {"H": -0.157, "D": -0.111}, "reaction_energy": {"H": -0.001, "D": 0.0}}}, "rates": {"about": "Estimates as (kT/h) exp(−barrier/kT), with any zero-point term above, and with no entropy or tunnelling. They are for atoms that already lie as at that end, so the supply of a reactant isn't in them. A barrier under 0.15 eV has none, nor has a path with no top between its ends, or an end that is held or that lies over a dip. The isotope ratio is from the harmonic partition functions of the modes above. An error of 0.1 eV is a factor of 18 at 125 °C, and of 6 at 400 °C.", "forward at 125 °C": {"log10_per_second": {"HSE06": 3.4, "HISS": 3.1, "LC-ωPBE": 2.1, "r²SCAN": 3.9, "r²SCAN+rVV10": 4.0, "RPBE": 2.4}, "spread_in_decades": 1.9, "rate_over_that_with_D_for_every_moving_H": 3.8}, "forward at 400 °C": {"log10_per_second": {"HSE06": 7.5, "HISS": 7.4, "LC-ωPBE": 6.8, "r²SCAN": 7.8, "r²SCAN+rVV10": 7.9, "RPBE": 6.9}, "spread_in_decades": 1.1, "rate_over_that_with_D_for_every_moving_H": 2.2}, "reverse at 125 °C": {"log10_per_second": {"HSE06": -0.2, "HISS": -1.7, "LC-ωPBE": -3.2, "r²SCAN": 1.0, "r²SCAN+rVV10": 1.2, "RPBE": 1.0}, "spread_in_decades": 4.4, "rate_over_that_with_D_for_every_moving_H": 3.5}, "reverse at 400 °C": {"log10_per_second": {"HSE06": 5.4, "HISS": 4.5, "LC-ωPBE": 3.6, "r²SCAN": 6.1, "r²SCAN+rVV10": 6.2, "RPBE": 6.1}, "spread_in_decades": 2.6, "rate_over_that_with_D_for_every_moving_H": 2.1}}, "electrons_in_HSE06": {"gap of Ge, eV": 0.67, "start": {"iao_charges": {"Cl194": -0.14, "H195": 0.24, "Ge109": 1.21}, "hirshfeld_spins": {"Ge109": 0.49, "O158": 0.13, "O155": 0.12, "Cl194": 0.1}, "localised orbitals over the valence edge of Ge": [{"eV": -0.55, "spin": "up", "filling": 1.0, "largest_shares": {"Ge109": 0.43, "O158": 0.13, "O155": 0.12, "Cl194": 0.12}}]}, "top": {"iao_charges": {"Cl194": -0.12, "H195": 0.0, "Ge109": 1.41}, "hirshfeld_spins": {"H195": 0.39, "Cl194": 0.18, "Ge109": 0.16}, "localised orbitals over the valence edge of Ge": [{"eV": -0.38, "spin": "up", "filling": 1.0, "largest_shares": {"H195": 0.4, "Cl194": 0.19, "Ge109": 0.15}}]}, "end": {"iao_charges": {"Cl194": -0.24, "H195": -0.1, "Ge109": 1.5}, "hirshfeld_spins": {"Ge4": 0.42, "Ge10": 0.1}}}, "ends_in_HSE06": {"start": [{"atom": "Cl194", "bonds_angstrom": {"H195": 1.306}}, {"atom": "H195", "bonds_angstrom": {"Cl194": 1.306}}, {"atom": "Ge109", "bonds_angstrom": {"O143": 1.758, "O158": 1.791, "O155": 1.798}, "bond_angles_degrees": [102.1, 108.0, 111.0]}], "end": [{"atom": "Cl194", "bonds_angstrom": {"Ge109": 2.123}}, {"atom": "H195", "bonds_angstrom": {"Ge123": 1.525}}, {"atom": "Ge109", "bonds_angstrom": {"O143": 1.725, "O158": 1.731, "O155": 1.746, "Cl194": 2.123}, "bond_angles_degrees": [104.4, 107.2, 107.7, 110.6, 112.5, 114.5]}]}, "near_atoms_in_HSE06_angstrom": {"start": {"H195": [-0.65, -0.93, -1.44], "Cl194": [0.32, -0.15, -1.04], "O169": [-1.79, 1.73, -0.15], "O182": [-1.84, -0.8, 1.32], "O144": [2.47, 0.74, 0.75], "O151": [0.31, -2.59, 1.06], "Ge123": [-0.69, -1.76, 2.24], "O190": [-1.44, -2.57, -1.23], "Ge119": [1.8, 1.67, 2.07], "Ge130": [-0.02, -3.34, -0.49], "Ge117": [-1.9, 2.32, -1.77], "O156": [-1.87, 0.93, -2.83], "Ge109": [2.94, -0.74, -2.27], "O166": [1.39, 0.72, 3.48], "O164": [1.24, -3.28, -1.68], "Ge136": [4.1, 0.74, 0.08], "Ge4": [0.37, -0.61, 4.09], "O155": [3.95, 0.61, -1.66], "Ge127": [-0.76, 0.81, -4.16], "O142": [-0.54, -0.86, -4.46], "O193": [-1.56, -2.94, 3.2], "Ge120": [-3.05, -3.21, -1.61], "O158": [3.85, -2.28, -2.27], "O143": [2.66, -0.49, -3.99], "Ge121": [2.96, -3.64, -1.65], "Ge15": [1.72, -2.21, 5.39], "Ge116": [3.79, 0.02, -5.2]}, "top, those over 0.1 Å from the start": {"H195": [0.0, 0.0, 0.0], "Cl194": [0.87, -0.38, -1.33], "O169": [-1.7, 1.64, -0.15], "O182": [-1.96, -0.85, 1.44], "O144": [2.47, 0.68, 0.87], "O190": [-1.52, -2.57, -1.17], "O156": [-1.79, 0.88, -2.79], "Ge109": [2.84, -0.63, -2.35], "O164": [1.14, -3.42, -1.71], "O155": [3.82, 0.64, -1.63], "O158": [3.63, -2.17, -2.16], "Ge121": [2.87, -3.63, -1.63]}, "end, those over 0.1 Å from the start": {"H195": [0.8, -1.42, 2.34], "Cl194": [0.84, -0.58, -1.49], "O169": [-1.64, 1.66, -0.14], "O182": [-1.6, -0.84, 1.2], "O144": [2.42, 0.63, 0.94], "O151": [0.16, -3.08, 0.66], "Ge123": [-0.51, -2.03, 1.87], "O190": [-1.58, -2.8, -1.56], "Ge119": [1.73, 1.69, 2.17], "Ge130": [-0.21, -3.67, -0.92], "O156": [-1.8, 0.84, -2.78], "Ge109": [2.79, -0.67, -2.31], "O166": [1.21, 0.84, 3.6], "O164": [1.17, -3.72, -1.98], "Ge136": [4.0, 0.72, 0.16], "Ge4": [0.22, -0.46, 4.33], "O155": [3.73, 0.6, -1.57], "O193": [-1.33, -2.88, 3.16], "Ge120": [-3.25, -3.3, -1.69], "O158": [3.58, -2.2, -2.13], "Ge121": [2.89, -3.73, -1.67]}}, "run_times": ["r²SCAN relaxation in our DFT code (193 atoms): 110 s on 16 vCPUs (AMD EPYC).", "r²SCAN single point with a search for lower states in our DFT code, 6 runs (192 to 194 atoms): 179 to 1,000 s each on 16 vCPUs (AMD EPYC, Intel Xeon).", "sketches of the reaction's routes from a model of springs: 6 s on 2 vCPUs (AMD EPYC).", "searches for saddles and their ends with a learned potential, and not DFT (194 atoms): 35 s on one shared H100.", "r²SCAN single point in our DFT code, 3 runs (194 atoms): 129 to 243 s each on 16 vCPUs (AMD EPYC, Intel Xeon).", "r²SCAN relaxation of a reaction's end in our DFT code, 8 runs (192 to 194 atoms): 140 to 1,346 s each on 16 vCPUs (Intel Xeon).", "r²SCAN elastic band in our DFT code (194 atoms): 4,607 s on 32 vCPUs (Intel Xeon).", "HSE06 relaxation in our DFT code (193 atoms): 240 s on 32 vCPUs (AMD EPYC).", "HSE06 single point with a search for lower states in our DFT code, 2 runs (192 to 193 atoms): 44 to 81 s each on one H100.", "HSE06 relaxation of a reaction's end in our DFT code, 4 runs (192 to 194 atoms): 214 to 1,100 s each on 32 vCPUs (AMD EPYC, Intel Xeon).", "HSE06 elastic band in our DFT code (194 atoms): 312 s on one H100.", "HSE06 single point with a search for lower states in our DFT code, 4 runs (193 to 194 atoms): 721 to 5,702 s each on 32 vCPUs (AMD EPYC, Intel Xeon).", "HISS single point with a search for lower states in our DFT code, 4 runs (193 to 194 atoms): 1,050 to 6,069 s each on 32 vCPUs (AMD EPYC, Intel Xeon).", "HISS single point with a search for lower states in our DFT code, 2 runs (192 to 193 atoms): 66 to 106 s each on one H100.", "RPBE single point with a search for lower states in our DFT code, 6 runs (192 to 194 atoms): 207 to 612 s each on 16 vCPUs (AMD EPYC, Intel Xeon).", "r²SCAN+rVV10 single point with a search for lower states in our DFT code, 6 runs (192 to 194 atoms): 222 to 1,462 s each on 16 vCPUs (AMD EPYC, Intel Xeon, Intel Xeon 6975P-C).", "LC-ωPBE single point with a search for lower states in our DFT code, 5 runs (193 to 194 atoms): 1,738 to 5,311 s each on 32 vCPUs (AMD EPYC, Intel Xeon).", "LC-ωPBE single point with a search for lower states in our DFT code (192 atoms): 165 s on one H100.", "r²SCAN displacements of hydrogen in our DFT code, 3 runs (194 atoms): 708 to 1,293 s each on 16 vCPUs (Intel Xeon, Intel Xeon 6975P-C)."]}